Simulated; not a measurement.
{"formula": "MoNi15Al4", "space_group": "P4/mmm", "property": "relaxed structure and formation energy", "method": {"name": "r²SCAN", "program": "dft", "known_error": "On magnetic metals in our tests, it missed measured formation enthalpies by 0.08 eV per atom and volumes by 2% on average. Its competing phases and elements may have used any of our builds. Put on one zero, their energies agreed within 0.13 meV per atom in nine of ten, but about one magnetic run in fifty ended in another state."}, "notes": ["A learned potential took the relaxation's first steps, and DFT finished it. No distortion of lower symmetry was looked for, except any that an order of spins or orbitals brings, so the crystal may be unstable against one.", "The hull is built from a list of measured and predicted phases of these elements, in the same method. Most of those were relaxed by a learned potential and then loosely by DFT, which in a few left the potential's cell as it was.", "In our tests the cohesive energies of 22 transition metals missed by 0.4 eV per atom on average, and a compound carries its elements' errors in proportion.", "The states at the Fermi level are averaged over about 0.1 eV.", "A label such as Ni1 counts that element's sites, in the structure's order.", "The formation energy is relative to bcc Mo, ferromagnetic fcc Ni and fcc Al.", "Our list of phases has no other structure of this formula, so none was compared."], "caution": "Some of these results are doubtful; see the notes after them.", "values": {"formation_energy_eV_per_atom": -0.35, "energy_above_hull_meV_per_atom": 1, "cohesive_energy_eV_per_atom": 4.84, "band_gap_eV": 0.0, "states_at_fermi_level_per_eV_per_atom": 0.48, "unenhanced_sommerfeld_coefficient_mJ_per_K2_per_mol_of_atoms": 1.13, "density_g_per_cm3": 8.13, "volume_Å3_per_atom": 11.08, "magnetic_order": "ferromagnetic", "kind_of_order_is_decided_in_this_method": false, "net_moment_μB_per_formula_unit": 2.14, "dimensions_of_bonding": 3, "is_polar": false, "nearest_neighbours_Å": {"Ni–Al": 2.46, "Ni–Ni": 2.48, "Mo–Ni": 2.51}, "neighbours": {"Mo": "12 Ni at 2.51 Å [cuboctahedron]", "Ni1": "4 Mo at 2.51 Å and 8 Ni at 2.51 Å [cuboctahedron]", "Ni2, Ni3 and Ni4": "4 Al at 2.49 to 2.51 Å and 8 Ni at 2.48 to 2.51 Å [cuboctahedron]", "Ni5": "8 Ni (2 at 2.50 and 6 at 2.51 Å), 2 Mo at 2.51 Å and 2 Al at 2.55 Å [cuboctahedron]", "Ni6": "4 Al (2 at 2.46 and 2 at 2.49 Å) and 8 Ni (2 at 2.48 and 6 at 2.51 Å) [cuboctahedron]", "Al1 and Al2": "12 Ni at 2.46 to 2.55 Å [cuboctahedron]"}, "shortest_distances_of_other_pairs_Å": {"Al–Al": 3.46, "Mo–Mo": 3.54, "Mo–Al": 3.62}, "lowest_mixture_of_other_formulas": [{"formula": "MoNi9Al2", "space_group": "P4/mmm", "share_of_atoms": 0.6, "formation_energy_eV_per_atom": -0.302, "structure_is_from": "Alexandria"}, {"formula": "Ni3Al", "space_group": "Pm-3m", "share_of_atoms": 0.4, "formation_energy_eV_per_atom": -0.424, "structure_is_from": "the Materials Project"}], "energy_above_that_mixture_meV_per_atom": 1}, "structure": {"cell": {"a": 3.544, "c": 17.643}, "sites": [["Mo", "1a", 0, 0, 0], ["Ni", "1c", 0.5, 0.5, 0], ["Ni", "2e", 0, 0.5, 0.5], ["Ni", "2h", 0.5, 0.5, 0.2011], ["Ni", "2h", 0.5, 0.5, 0.4003], ["Ni", "4i", 0, 0.5, 0.1008], ["Ni", "4i", 0, 0.5, 0.3018], ["Al", "2g", 0, 0, 0.205], ["Al", "2g", 0, 0, 0.4009]], "relaxed_in": "r²SCAN", "before_relaxation": {"source": "a calculated one from the Alexandria database", "space_group": "P4/mmm", "cell": {"a": 3.583, "c": 17.834}, "sites": [["Mo", "1a", 0, 0, 0], ["Ni", "1c", 0.5, 0.5, 0], ["Ni", "2e", 0, 0.5, 0.5], ["Ni", "2h", 0.5, 0.5, 0.2009], ["Ni", "2h", 0.5, 0.5, 0.3999], ["Ni", "4i", 0, 0.5, 0.1006], ["Ni", "4i", 0, 0.5, 0.3014], ["Al", "2g", 0, 0, 0.2052], ["Al", "2g", 0, 0, 0.4011]]}}, "notes_on_the_results": {"notes": ["The relaxed crystal is itself among the listed phases, one from Alexandria.", "The magnetic order is undecided, since the lowest states are too close to rank with confidence. DFT often gives a metal weak moments that the real one lacks, so this one's may not be real."]}, "run_times": {"relaxation_and_ground_state": ["The learned potential PET-OMat, first guess at the structure, which DFT may not use (20 atoms): 8 s on 4 vCPUs (Intel Xeon).", "r²SCAN single point, 7 runs (20 atoms): from 13 s (144 k-points, light settings) to 28 s (144 k-points, spin-polarised, light settings) on 4 vCPUs (AMD EPYC), summing to 2.5 min.", "r²SCAN single point, 16 runs (spin-polarised): from 9 s (20 atoms, 196 k-points, light settings) to 2.4 min (40 atoms, 72 k-points, light settings) on 16 vCPUs, summing to 11 min.", "r²SCAN relaxation (20 atoms, 256 k-points, spin-polarised, 5 steps): 21 s on 16 vCPUs (AMD EPYC).", "r²SCAN single point, 9 runs (40 atoms, spin-polarised, light settings): from 62 s (72 k-points) to 14 min (81 k-points) on 16 vCPUs, summing to 46 min.", "r²SCAN single point with band energies (20 atoms, 968 k-points, bands at 130 k-points, spin-polarised): 2.6 min on 16 vCPUs (Intel Xeon).", "Together these used 16 vCPU-hours."]}}